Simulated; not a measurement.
{"series": "Interstitials at the Frank partial of interstitial type in diamond", "what_changes": "the defect", "about": "These values are gathered from the members' own records, and the series may have further members that aren't given here. A pair of members is compared in the methods that have both. The methods disagree on it if two put it in opposite orders, each by more than any stated margin, and it's otherwise too close to tell if one is within that margin. Signs are counted likewise. A percentage is null where the mean size is within the margin. Agreement between methods doesn't show that they're right.", "quantities": [{"quantity": "the binding energy at the best place found, with the Fermi level at mid-gap unless a note says otherwise, in eV (positive for attraction)", "methods_and_checks": ["Plane-wave PAW DFT, on periodic arrays of dislocations 1 to 4 nm apart. r²SCAN relaxed the structures, and the other methods are single points. This kind of calculation missed its small check against measurements. In Si, r²SCAN binds neutral O 44% and neutral B 90% more strongly than measured, and neutral Au 53% more weakly, though measurements average over sites. A weaker check of sites, mostly against images of nitride alloys, passed with 9 of 10: in eight cases in GaN, AlN and diamond (four from one experiment) r²SCAN puts the solute on the observed side of the core, as its size alone would, and in GaN it picks the dislocation that gathers more Al, but not the one that gathers more Mg. Binding energies in other hosts, and the charge levels, are unchecked."], "members": [{"member": "H", "r²SCAN": 3.89, "HSE06": 3.95, "dielectric-dependent r²SCAN hybrid": 4.01}, {"member": "He", "r²SCAN": 3.21, "HSE06": 3.15, "dielectric-dependent r²SCAN hybrid": 3.26}, {"member": "Li", "note": "Its charge is 0 at the core and +1 in the perfect crystal. Its record lists doubts.", "r²SCAN": 5.22, "HSE06": 5.01, "dielectric-dependent r²SCAN hybrid": 5.26}, {"member": "B", "note": "Its charge is −1 at the core and −1 in the perfect crystal. Its record lists doubts.", "r²SCAN": 8.2, "HSE06": 8.33, "dielectric-dependent r²SCAN hybrid": 8.44}, {"member": "C", "note": "Its record lists doubts.", "r²SCAN": 10.51, "HSE06": 10.64, "dielectric-dependent r²SCAN hybrid": 10.8}, {"member": "N", "r²SCAN": 6.62, "HSE06": 6.56, "dielectric-dependent r²SCAN hybrid": 6.68}, {"member": "O", "r²SCAN": 6.57, "HSE06": 6.52, "dielectric-dependent r²SCAN hybrid": 6.64}, {"member": "Na", "note": "Its charge is 0 at the core and +1 in the perfect crystal. Its record lists doubts.", "r²SCAN": 13.36, "HSE06": 13.13, "dielectric-dependent r²SCAN hybrid": 13.51}], "agreement": {"margin": 0.03, "all methods": {"on_each_member's_sign": {"agree": 8, "disagree": 0}, "on_each_pair's_order": {"agree": 28, "disagree": 0}}, "HSE06 against r²SCAN": {"on_each_member's_sign": {"agree": 8, "disagree": 0}, "on_each_pair's_order": {"agree": 28, "disagree": 0}, "mean_difference": -0.0362, "mean_absolute_difference_as_percent_of_the_mean_size": 1.6, "mean_absolute_difference_in_changes_between_members_as_percent_of_their_mean_size": 4.1}, "dielectric-dependent r²SCAN hybrid against r²SCAN": {"on_each_member's_sign": {"agree": 8, "disagree": 0}, "on_each_pair's_order": {"agree": 28, "disagree": 0}, "mean_difference": 0.128, "mean_absolute_difference_as_percent_of_the_mean_size": 1.8, "mean_absolute_difference_in_changes_between_members_as_percent_of_their_mean_size": 2.7}}}]}